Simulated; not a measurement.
{"formula": "AgCuAl2O4", "space_group": "P-6m2", "property": "point defect", "of": {"defect": "Cu vacancy"}, "method": {"name": "DD-RSH-CAM supercell at one k-point, with the atoms held where r²SCAN left them after a search in PBEsol, and corrected for its size", "program": "VASP 6.6.1, with our DFT code for the band gap and the permittivities, and pydefect 0.10.1 for the correction", "known_error": "This sort of defect wasn't checked systematically, but donors' levels deeper than 0.1 eV were 0.4 eV from measured ones on average, and anion vacancies' 0.2 eV."}, "notes": ["Charges from +1 to −1 were calculated, in a supercell of 96 atoms whose images lie 9.9 Å apart. There, at one mean-value k-point, away from Γ, VASP relaxed seven defect structures with PBEsol, and then, with r²SCAN, the best at each charge that the defect held. A relaxation stops, often at its first step in the second functional, once it is predicted to gain under 4 meV more in the first or 8 meV in the second, and that gain is counted. One that runs out of steps may have up to 50 meV left. The size correction (after Kumagai and Oba) uses a static permittivity of 7.4 to 10.7 by axis.", "The remaining notes are on the crystal's structure and ground state.", "r²SCAN binds monovalent Cu in oxides too weakly against divalent Cu and the metal, by about 0.1 eV for each Cu atom in our test against measurement. So it makes Cu₂O unstable against CuO and Cu, though the real one is stable.", "r²SCAN puts Cu's and Ag's filled d levels too high, so such a compound's gap is typically 0.8 to 1.5 eV too narrow, and can close."], "caution": "Some of these results are doubtful; see the notes after them.", "values": {"host_band_gap_eV": 3.11, "stable_charges": [0, -1], "transition_levels": [{"charges": "0/-1", "above_valence_band_eV": null, "below_conduction_band_eV": null}]}, "structure": {"cell": {"a": 2.864, "c": 11.775}, "sites": [["Ag", "1a", 0, 0, 0], ["Cu", "1d", "1/3", "2/3", 0.5], ["Al", "2i", "2/3", "1/3", 0.2606], ["O", "2g", 0, 0, 0.1794], ["O", "2h", "1/3", "2/3", 0.3421]], "relaxed_in": "r²SCAN", "starting_structure": "a calculated one from the Open Quantum Materials Database"}, "ground_state": {"method": "r²SCAN", "program": "our DFT code", "energy_above_hull_meV_per_atom": 27, "magnetic_order": "none"}, "notes_on_the_results": {"notes": ["VASP then ran DD-RSH-CAM on three of the defect's structures and on the perfect cell, with the atoms held. Those are the states that were stable in r²SCAN or might become so, and the hybrid hasn't tested any other charge. The valence-band top is the perfect cell's highest level, moved by r²SCAN's step from its k-point to the true top, and the gap of 3.1 eV is DD-RSH-CAM's by our DFT code. DD-RSH-CAM's share of exact exchange falls from 100% at short range to 19% at long range, which is the inverse of the crystal's electronic permittivity, and is half way between at 0.3 Å. In our tests DD-RSH-CAM gives Cu₂O its measured gap, but makes those of CuCl, CuBr and CuI 0.5 to 0.8 eV too wide.", "A carrier that is widely spread in r²SCAN isn't shown to be localised in the hybrid. In so small a cell its exchange with itself and the size correction then make its level too deep, so that isn't settled. In our tests such acceptors came out 0.15 to 0.35 eV deeper than measured.", "As the Fermi level rises through the gap, the defect's charge goes from 0 to −1. (0/−1) isn't settled, and came out 1.82 eV above the valence-band top and 1.29 eV below the conduction-band bottom. No positive state was found to be stable in the gap.", "Counting from the valence-band top, the study from r²SCAN's energies, in HSE06's gap of 2.3 eV, has (0/−1) at 0.09 eV. That puts (0/−1) 2.25 eV below HSE06's conduction-band bottom.", "At a charge of −1, its 2 nearest O (at first 1.86 Å away) move about 0.05 Å outwards. At a charge of 0, with one unpaired electron, its 2 nearest O (at first 1.86 Å away) move by under 0.05 Å on average."]}, "run_times": {"this_property": ["Our DFT code, r²SCAN DFPT permittivity and Born charges with their ground state (8 atoms, 300 k-points, further k-points of its own for the field's response): 16 s on 4 vCPUs (AMD EPYC).", "Our DFT code, RPA@r²SCAN dielectric matrix at one q-point with its ground state (8 atoms, 9 k-points, 751 empty bands, 150 eV screening cutoff): 13 s on 4 vCPUs (AMD EPYC).", "Our DFT code, DD-RSH-CAM single point (8 atoms, 300 k-points): 30 s on 16 vCPUs (AMD EPYC).", "Our DFT code, DD-RSH-CAM's screened stand-in single point with band energies (8 atoms, 300 k-points, bands at 4 k-points): 66 s on 16 vCPUs (AMD EPYC).", "Our DFT code, r²SCAN single point (8 atoms, 128 k-points): 7 s on 4 vCPUs (AMD EPYC).", "Our DFT code, HSE06 single point with band energies (8 atoms, 300 k-points, bands at 4 k-points): 55 s on 16 vCPUs (AMD EPYC).", "Our DFT code, r²SCAN single point with band energies (8 atoms, 300 k-points, bands at 4 k-points): 6 s on 4 vCPUs (AMD EPYC).", "Our DFT code, r²SCAN DFPT Γ-point phonons, permittivity and Born charges with their ground state (8 atoms, 300 k-points, further k-points of its own for the field's response): 18 s on 16 vCPUs (AMD EPYC).", "pydefect, finite-size charge corrections, 9 runs: 2 to 3 s each on 4 vCPUs (AMD EPYC), summing to 24 s.", "Its runs, timed or not, include those on the perfect crystal, and the semilocal search for the defect's structures."]}}